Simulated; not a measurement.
{"formula": "Y3Mg3IrZn2", "space_group": "P-62m", "property": "orbital make-up of the electronic states", "method": {"name": "r²SCAN, with Löwdin's projections of the states", "program": "our DFT code", "known_error": "In our tests on 61 crystals, our DFT code and VASP agreed within 0.05 eV on a centre and 1 point on a share nine times in ten, but another choice of orbitals often changes a share by 10 to 60% of itself, and typically moves a centre by 0.1 eV, or by 0.3 for an early metal's d and 0.7 for a metal's p."}, "notes": ["Our DFT code projects the states on free atoms' orbitals, made orthogonal by Löwdin's method, and our own script averages over energy, so counts and shares are approximate.", "A shell's centre is the mean energy of the middle 80% of its filled states, over all its element's atoms, and its marks are the means around their 10% and 90% points. Its count includes its share of the bonds, so a formally empty shell has one too.", "In our tests against measurement (in arXiv:1505.05245 and arXiv:2007.11150), r²SCAN put the d states of Zn and Cd 1.6 to 3.2 eV too high.", "Energies are from the Fermi level, and states are counted down to −12 eV, or −17 for Y 4d and Zn 3d. A shell may have gaps between its marks, so its centre is a mean and needn't be a level. Weight in a distant band can pull a mark far out, and the centre too.", "Densities of states are of both spins, and are converged to about 5%, except beside narrow peaks and in dips. Those at the Fermi level are averaged over about 0.1 eV, so beside a steep edge they take in its tail.", "The rest of the states lies in shells that aren't named, such as most elements' outer s, or in no orbital, as between the atoms. Most metals' empty p shells aren't projected on, so their neighbours' counts and shares take in part of that weight.", "The d shell of Y is wide enough to take in part of the neighbours' states, so its weight in the filled states and at the Fermi level can be too high.", "These states are calculated without spin–orbit coupling, which would split Ir 5d."], "structure": {"cell": {"a": 7.305, "c": 4.326}, "sites": [["Y", "3f", 0.3993, 0, 0], ["Mg", "3g", 0.7642, 0, 0.5], ["Ir", "1a", 0, 0, 0], ["Zn", "2d", "1/3", "2/3", 0.5]], "relaxed_in": "r²SCAN", "starting_structure": "a calculated one from the Open Quantum Materials Database"}, "values": {"filled_shells": {"Y 4d": {"electrons_per_atom": 2.4, "centre_eV": -1.62, "lower_mark_eV": -4.2, "upper_mark_eV": -0.1}, "Ir 5d": {"electrons_per_atom": 8.5, "centre_eV": -2.33, "lower_mark_eV": -3.1, "upper_mark_eV": -1.3}, "Zn 3d": {"electrons_per_atom": 9.9, "centre_eV": -7.21, "lower_mark_eV": -7.3, "upper_mark_eV": -7.2}}, "states_at_the_fermi_level_per_eV_per_atom": 1.02, "mean_states_per_eV_per_atom_in_ranges_from_the_fermi_level": {"−1.5 to 0 eV": 0.59, "−0.3 to 0 eV": 1.07, "0 to 0.3 eV": 1.03, "0 to 1.5 eV": 0.55}, "shares_at_the_fermi_level_percent": {"Y 4d": 60, "Ir 5d": 5, "the rest": 35}, "states_at_the_fermi_level_per_eV_per_atom_of_its_element": {"Y 4d": 1.82, "Ir 5d": 0.46, "Zn 3d": 0.016}}, "ground_state": {"method": "r²SCAN", "program": "our DFT code", "energy_above_hull_meV_per_atom": 43, "magnetic_order": "none"}, "notes_on_the_results": {"notes": ["Within 1.5 eV of the Fermi level the density of states, per eV and atom and averaged over about 0.1 eV, is highest (1.18) at −0.10 eV. It stays above half of that from −0.28 to +0.42 eV. Within 1.5 eV of the Fermi level it is lowest (0.24) at +1.20 eV."]}, "run_times": {"this_property": ["Our DFT code, r²SCAN single point with density of states (9 atoms, 288 k-points, 1,815-point k-mesh for the density of states): 26 s on 16 vCPUs (AMD EPYC)."]}}